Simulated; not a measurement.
{"formula": "La2YAgS5", "space_group": "Cmc2_1", "property": "Bader charges", "method": {"name": "r²SCAN, with Bader's analysis of the density", "program": "our DFT code", "known_error": "In our tests on over 100 crystals, our DFT code's and VASP's mean charges of an element differed by 0.01 e in the median, and by about 0.3 e at most, in perchlorates, where our DFT code's match a calculation with all the electrons."}, "notes": ["Sites are numbered by element in the order of the structure's list, and are given only where an element's atoms differ by 0.05 e or more.", "A Bader charge is not an oxidation state: in a salt it's usually smaller, and in an alloy it also counts how the atoms share the space.", "Our own script averages the atoms' charges, and gives any maximum of the density on a bond between two like atoms of a non-metal or metalloid to those atoms.", "The remaining notes are on the crystal's structure and ground state.", "r²SCAN puts Cu's and Ag's filled d levels too high, so such a compound's gap is typically 0.6 to 1.1 eV too narrow, and can close."], "values": {"mean_charges_e": {"Ag": 0.32, "La": 1.93, "Y": 2.01, "S": -1.24}, "charges_of_unlike_sites_e": {"S1": -1.14, "S2": -1.33, "S3": -1.34, "S4": -1.32, "S5": -1.06}, "mean_basin_volumes_Å3": {"Ag": 19.5, "La": 21.1, "Y": 14.4, "S": 26.3}}, "structure": {"cell": {"a": 4.048, "b": 16.773, "c": 12.232}, "sites": [["Ag", "4a", 0, 0.027, 0], ["La", "4a", 0, 0.3743, 0.1668], ["La", "4a", 0, 0.3886, 0.7862], ["Y", "4a", 0, 0.3056, 0.4659], ["S", "4a", 0, 0.0008, 0.6954], ["S", "4a", 0, 0.1433, 0.4704], ["S", "4a", 0, 0.1944, 0.1215], ["S", "4a", 0, 0.2113, 0.8109], ["S", "4a", 0, 0.4528, 0.3911]], "relaxed_in": "r²SCAN", "starting_structure": "a calculated one from the Alexandria database"}, "ground_state": {"method": "r²SCAN", "program": "our DFT code", "energy_above_hull_meV_per_atom": 42, "magnetic_order": "none"}, "run_times": {"this_property": ["Our DFT code, r²SCAN single point with Bader charges (18 atoms, 120 k-points): 70 s on 4 vCPUs (AMD EPYC)."]}}